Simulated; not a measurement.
{"formula": "SnB4O7", "space_group": "Pmn2_1", "property": "Seebeck coefficient against doping and temperature", "of": {"carriers": "holes"}, "method": {"name": "Boltzmann equation at a constant relaxation time, on r²SCAN's bands with spin–orbit coupling", "program": "The DFT code and BoltzTraP2 26.3.1", "known_error": "In our only tests with gaps over 1 eV in r²SCAN, on three oxides and TiCoSb, whose gaps reach 2.2 eV, it fell short of all 14 measured coefficients, typically by a third. Our checks add no k-points between the lines that a note describes, so a value can occasionally be off by several times what they show, above all where many bands cross near an edge, as in a supercell."}, "notes": ["Each mass is that of one parabolic band with as many holes and the same conductivity or Seebeck coefficient.", "The values without an axis are for grains of all orientations side by side.", "While one sign of carrier conducts, the coefficient depends on how the relaxation time changes with energy, and not on its length. The second set of values has scattering in proportion to the density of states, which in doped crystals missed measurements by more, nearly always falling short, and sometimes had the wrong sign.", "Doping only moves the Fermi level in the static crystal's bands, which is crude at 10²¹ per cm³. Phonon drag and polarons are left out, and whether the crystal can be so doped or so heated isn't calculated.", "The remaining notes are on the crystal's structure and ground state.", "The measured crystal that matches it was made under high pressure, and may be only metastable at normal pressure.", "The gap in r²SCAN is typically 20 to 30% too narrow, by our tests."], "caution": "Some of these results are doubtful; see the notes after them.", "structure": {"cell": {"a": 10.872, "b": 4.451, "c": 4.237}, "sites": [["Sn", "2a", 0, 0.1705, 0], ["B", "4b", 0.1227, 0.6721, 0.445], ["B", "4b", 0.2489, 0.8238, 0.9143], ["O", "2a", 0, 0.768, 0.3361], ["O", "4b", 0.1382, 0.7273, 0.7744], ["O", "4b", 0.143, 0.3591, 0.3645], ["O", "4b", 0.2189, 0.8713, 0.2684]], "relaxed_in": "r²SCAN", "starting_structure": "a measured one from the Crystallography Open Database"}, "values": {"net_doping_per_cm3": [1e+18, 1e+19, 1e+20, 1e+21], "seebeck_coefficient_microvolt_per_K": {"300 K": [562, 365, 181, 64], "600 K": [670, 472, 280, 128], "900 K": [739, 541, 346, 172]}, "seebeck_coefficient_with_scattering_by_density_of_states_microvolt_per_K": {"300 K": [503, 307, 126, 16], "600 K": [595, 397, 205, 56], "900 K": [658, 460, 265, 102]}, "seebeck_coefficient_by_axis_microvolt_per_K": {"a": {"300 K": [558, 362, 175, 21], "600 K": [636, 438, 242, 60], "900 K": [679, 480, 283, 95]}, "b": {"300 K": [565, 368, 186, 80], "600 K": [687, 490, 298, 146], "900 K": [759, 561, 366, 188]}, "c": {"300 K": [562, 365, 183, 80], "600 K": [687, 489, 299, 150], "900 K": [763, 565, 370, 194]}}, "conductivity_over_relaxation_time_1e18_per_ohm_m_s": {"300 K": [0.016, 0.16, 1.6, 12], "600 K": [0.014, 0.14, 1.4, 12], "900 K": [0.012, 0.12, 1.2, 11]}, "conductivity_over_relaxation_time_by_axis_1e18_per_ohm_m_s": {"a": {"300 K": [0.018, 0.18, 1.8, 10], "600 K": [0.014, 0.14, 1.3, 8.1], "900 K": [0.0097, 0.097, 0.93, 6.3]}, "b": {"300 K": [0.016, 0.16, 1.6, 14], "600 K": [0.015, 0.15, 1.5, 14], "900 K": [0.014, 0.14, 1.4, 14]}, "c": {"300 K": [0.014, 0.14, 1.4, 13], "600 K": [0.013, 0.13, 1.3, 13], "900 K": [0.013, 0.13, 1.3, 13]}}, "fermi_level_below_the_valence_band_top_eV": {"300 K": [-0.1, -0.04, 0.03, 0.17], "600 K": [-0.27, -0.15, -0.02, 0.15], "900 K": [-0.46, -0.28, -0.1, 0.12]}, "conductivity_mass_in_electron_masses": {"300 K": [1.7, 1.7, 1.8, 2.3], "600 K": [2.0, 2.0, 2.0, 2.4], "900 K": [2.3, 2.3, 2.3, 2.6]}, "seebeck_mass_in_electron_masses": {"300 K": [1.7, 1.7, 1.8, 2.2], "600 K": [2.0, 2.0, 2.0, 2.4], "900 K": [2.2, 2.2, 2.3, 2.5]}, "highest_power_factor_over_relaxation_time_1e10_W_per_m_K2_s": {"300 K": 5.6, "600 K": 19, "900 K": 33}, "doping_at_that_power_factor_per_cm3": {"300 K": 3e+20, "600 K": 1e+21, "900 K": 1e+21}, "seebeck_coefficient_at_that_power_factor_microvolt_per_K": {"300 K": 120, "600 K": 128, "900 K": 172}, "gap_of_these_bands_eV": 4.01}, "ground_state": {"method": "r²SCAN", "program": "dft", "energy_above_hull_meV_per_atom": 0, "magnetic_order": "none"}, "notes_on_the_results": {"notes": ["The bands have a gap of 4.01 eV, against a gap of 4.06 eV without spin–orbit coupling.", "Within 0.3 eV of their top, the valence bands have maxima at the zone-boundary point k = (0, 0.5, 0) (one valley) and at the zone-boundary point k = (0.5, 0.5, 0) (one valley, with one spin, 0.18 eV lower). Here k is in the reciprocal axes of the conventional cell. Valleys with a barrier of under 15 meV between them count as one. Where the coupling parts the spins, a valley that is named for a point may lie beside it. Where two bands cross, the interpolation can make the crossing look like a valley.", "The sums count the calculated bands' states within 1.2 eV of the band edges, with BoltzTraP2's limit on the Fermi function's argument (fd._FD_XMAX) set to 60. For the second set, our script finds the mean squared velocity at each energy in bins of 0.005 meV, on up to eight randomly shifted k-meshes.", "BoltzTraP2 interpolated the bands from 703 k-points that symmetry leaves distinct, and misses further points near the edges by about 1 meV. The crystal's lattice planes lie up to 10.9 Å apart, so each k-point near a band edge was put on a line of 16 across the zone, at right angles to those planes. As a check, the sums were repeated with lines of half as many, and with a Fourier series that is smoother from one line to the next, each time with other random shifts. That changes the given tables of Seebeck coefficients and conductivities by 2% or less, with a coefficient's size taken as at least 86 μV/K and at most 500.", "The highest power factor is sought among the dopings of 10¹⁷ to 10²¹ per cm³ that give the coefficient the carriers' own sign, and leave the Fermi level within 0.5 eV of the gap. At 600 and 900 K it is still rising at one of those limits."]}, "run_times": {"this_property": ["r²SCAN+SOC single point with band energies, 6 runs (24 atoms, 60 k-points): from 18 s (bands at 9 k-points) to 9.8 min (bands at 189 k-points) on 16 vCPUs, summing to 20 min.", "BoltzTraP2, band interpolation and Boltzmann transport, 3 runs (24 atoms, 8 bands): from 13 s (388 irreducible k-points) to 24 s (703 irreducible k-points) on 4 vCPUs (AMD EPYC), summing to 58 s.", "BoltzTraP2, band interpolation and search for valleys (24 atoms, 8 bands, 144 irreducible k-points): 2 s on 4 vCPUs (AMD EPYC).", "Together these used 5.4 vCPU-hours."]}}